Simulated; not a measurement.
{"formula": "Cs2Pa(BO3)2", "space_group": "R-3m", "property": "magnetic ordering temperature, exchange couplings and magnons", "method": {"name": "r²SCAN fit to collinear orders' energies, with a classical Monte Carlo", "program": "The DFT code and UppASD 6.0.2", "known_error": "Our tests had too few crystals with such spins to give its error."}, "notes": ["These values belong to the calculated collinear order, which may well not be the real one, and another order would have others.", "The couplings are from the energies of collinear orders, with the relaxed crystal held. 6 runs were made, in cells of up to 22 atoms. The k-meshes have 24 to 32 points.", "The Curie–Weiss temperature is much rougher than an ordering temperature, and can have the wrong sign where couplings compete.", "With the same couplings, quantum spins S would have mean-field and Curie–Weiss temperatures (S + 1)/S times as large as these classical ones.", "The remaining notes are on the crystal's structure and ground state.", "Few compounds of Pa have been made, so a missing competing phase is likelier than usual.", "A partly filled 5f shell has several states in r²SCAN, and a calculation can end in one that is up to 0.1 eV per atom above the lowest, with another gap and another ranking of the magnetic orders.", "r²SCAN puts the filled 5f levels of protactinium too high and the empty ones too low, so the real gap may be much wider than r²SCAN's, as it was by 1.5 to 2 eV in our tests of three dioxides.", "With spin–orbit coupling a gap in r²SCAN is usually too narrow, so it needn't be nearer the real one than the gap without.", "r²SCAN can choose the wrong magnetic order, or give one to a crystal that really has none."], "caution": "Some of these results are doubtful; see the notes after them.", "structure": {"cell": {"a": 5.626, "c": 20.528}, "sites": [["Cs", "6c", 0, 0, 0.2117], ["Pa", "3a", 0, 0, 0], ["B", "6c", 0, 0, 0.3965], ["O", "18h", 0.1419, 0.8581, 0.6029]], "relaxed_in": "r²SCAN", "starting_structure": "a calculated one from the Alexandria database"}, "values": {"neel_temperature_K": null}, "ground_state": {"method": "r²SCAN", "program": "dft", "energy_above_hull_meV_per_atom": 8, "magnetic_order": "antiferromagnetic", "kind_of_order_is_decided_in_this_method": false}, "notes_on_the_results": {"notes": ["Because of the f moments of Pa, none of the figures below is given as a value.", "They are fitted to E = −Σ J e·e over pairs of unit vectors, so a positive J favours parallel spins. There are 2 couplings, out to 7.6 Å, which take in those of longer bonds. The fit misses the energies by 0.00 meV per spin, where those energies span 0.50 meV per spin. The spins are Pa 1.0 μB, by the orders' net moments. Spin–orbit coupling is left out, and the functional describes the f moments of Pa badly, so what follows may be far from the truth.", "The chief couplings in meV, each with the first atom's number of such neighbours and how their spins lie: Pa–Pa −0.07 (6 at 5.63 Å, 67% opposed), −0.05 (6 at 7.57 Å, 67% opposed).", "All of one atom's couplings add up to: Pa +0.25 meV. In such a sum each counts as positive where it favours this order. In the model, parallel spins lie 0.50 meV per spin above this order, with the structure held.", "Cooled in UppASD, the model ends in a spiral or canted state, under 0.01 meV per spin below this order. That gain is 1.8% of the cooled state's energy. In that state the Pa–Pa pairs at 5.63 Å that are parallel in this order have a mean cosine of +0.50, and the Pa–Pa pairs at 5.63 Å that are opposed in this order have a mean cosine of −0.87. The gain is under twice what the fit misses its own energies by, so it doesn't show which state is really lower.", "In a classical Monte Carlo (UppASD) the cooled state orders at 0.31 K, against 0.98 K in mean field. That state isn't the collinear order that was calculated. In one direction the order has next to no stiffness, so the Monte Carlo's figure depends much on the shape of the sample that was simulated, and isn't given as a value. The Curie–Weiss temperature is −2.9 K for these classical spins.", "The remaining notes are on the crystal's structure and ground state.", "The ground state's moments on protactinium are the spins alone, without the orbital moments that spin–orbit coupling brings. The real moments on protactinium, and their order, may be quite different, or they may vanish.", "The magnetic order is undecided, since the lowest states are too close to rank with confidence.", "The gap depends on the order: in r²SCAN and on the same k-points, another state, with a net moment of 1.0 μB per formula unit, has a gap that is 0.15 eV narrower."]}, "run_times": {"this_property": ["r²SCAN single point, 6 runs (22 atoms, spin-polarised): from 19 s (32 k-points) to 48 s (30 k-points) on 4 vCPUs (Intel Xeon), summing to 2.9 min.", "UppASD, classical Heisenberg Monte Carlo temperature scan with the model's ground state (2 spins and 12 couplings per cell, supercells of some thousands of spins): 21 s on 16 vCPUs (Intel Xeon).", "Together these used 17 vCPU-minutes."]}}